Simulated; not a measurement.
{"formula": "Rb2HfSi3O9", "space_group": "P6_3/m", "property": "refractive index and optical absorption", "method": {"name": "r²SCAN by independent particles, moved to HSE06's gap, without excitons, local fields, phonons or spin–orbit coupling", "program": "dft", "known_error": "In our tests on 54 crystals with direct gaps over 1.2 eV, it missed the refractive index measured below the gap by 3% on average, while Abbe numbers were about a quarter too high, and absorption near the edge was often only half the measured."}, "notes": ["The onsets share the error of HSE06's gap. In our tests on 19 crystals other than halides to which it gave over 6 eV, HSE06 missed the measured gap, mostly an edge of absorption, by 0.65 eV on average, and was usually too narrow.", "Coordinates of k are in the reciprocal axes of the conventional cell.", "The remaining notes are on the crystal's structure and ground state.", "The gap in r²SCAN is typically 20 to 30% too narrow, by our tests."], "values": {"refractive_index_at_long_wavelengths": 1.63, "electronic_permittivity": 2.67, "refractive_index_at_589_nm": 1.65, "refractive_index_at_589_nm_by_polarisation": {"across c": 1.64, "along c": 1.66}, "birefringence_at_long_wavelengths": 0.023, "birefringence_at_589_nm": 0.024, "abbe_number": 67, "onset_of_direct_absorption_at_1_per_μm_eV": 7.53, "onset_above_band_gap_eV": 0.88, "onset_of_direct_absorption_at_10_per_μm_eV": 7.75, "direct_absorption_at_589_nm_per_μm": 0, "efficiency_of_an_ideal_solar_cell_0.5_μm_thick_by_direct_absorption_percent": 0.0}, "structure": {"cell": {"a": 7.051, "c": 10.219}, "sites": [["Rb", "4f", "1/3", "2/3", 0.059], ["Hf", "2b", 0, 0, 0], ["Si", "6h", 0.3864, 0.1363, 0.25], ["O", "6h", 0.4952, 0.4046, 0.25], ["O", "12i", 0.0345, 0.7785, 0.6166]], "relaxed_in": "r²SCAN", "starting_structure": "a calculated one from the Open Quantum Materials Database"}, "ground_state": {"method": "r²SCAN", "program": "dft", "energy_above_hull_meV_per_atom": 0, "magnetic_order": "none"}, "notes_on_the_results": {"notes": ["Every transition is moved up by 1.05 eV, which makes the least direct gap 6.88 eV, as in HSE06. The band gap in HSE06 is 6.65 eV, and without phonons nothing is absorbed between the two.", "The transition across r²SCAN's least direct gap, at a point near k = (0.03, 0.03, 0), is forbidden or nearly so: its Kane energy 2|p|²/m is under 0.01 eV. The first transition at that point whose mean Kane energy is 1 eV or more lies 0.69 eV higher.", "Direct absorption that is under 1 per μm, but can still matter in a thick piece, begins at the least direct gap of 6.88 eV.", "Some polarisation reaches 1 per μm at 7.44 eV, and at 7.55 eV all of them do, a spread of 0.11 eV. By axis, it is first reached at 7.55 eV across c and 7.44 eV along c.", "Up to 14 eV, the mean ε₂, smoothed by 0.1 eV, has peaks of 2.7 at 8.4 eV and 2.7 at 11.8 eV."]}, "run_times": {"this_property": ["HSE06 single point with band energies (30 atoms, 18 k-points, bands at 3 k-points): 37 s on 16 vCPUs (Intel Xeon).", "r²SCAN single point with independent-particle optics (30 atoms, 48 k-points, 219 bands, k·p interpolation between the k-points): 2.7 min on 4 vCPUs (Intel Xeon).", "r²SCAN single point with independent-particle optics (30 atoms, 48 k-points, 1 k-point for the optics, 73 empty bands): 42 s on 4 vCPUs (Intel Xeon).", "Together these used 24 vCPU-minutes."]}}